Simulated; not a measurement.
{"formula": "CsAgMoBr6", "space_group": "C2", "property": "effective masses", "method": {"name": "r²SCAN+U+rVV10 without spin–orbit coupling or phonons, as the bare bands' conductivity masses, averaged over each edge's carriers at 300 K", "program": "The DFT code and BoltzTraP2 26.3.1"}, "notes": ["A carrier's mass is the harmonic mean over directions.", "The distance to the next band is the least at one k-point, among the states within 0.1 eV of the edge.", "The moments are held in their order, which a real crystal may have lost at 300 K. Another order, even of nearly the same energy, can halve or double a heavy mass.", "Values are capped at 50 mₑ. A heavier mass is only rough, and the interpolation's noise can make it far too light.", "These masses can depend strongly on the U, and with the same U two codes differed by a quarter in one of our tests. Real carriers in such a crystal may hop as small polarons, which are left out.", "The remaining notes are on the crystal's structure and ground state.", "r²SCAN+U+rVV10 can choose the wrong magnetic order, or give one to a crystal that really has none."], "caution": "Some of these results are doubtful; see the notes after them.", "structure": {"cell": {"a": 7.062, "b": 11.503, "c": 8.166, "beta": 92.35}, "sites": [["Cs", "2a", 0, 0, 0], ["Ag", "2b", 0, 0.6869, 0.5], ["Mo", "2b", 0, 0.3497, 0.5], ["Br", "4c", 0.1366, 0.5193, 0.689], ["Br", "4c", 0.157, 0.2039, 0.7052], ["Br", "4c", 0.1914, 0.8473, 0.6662]], "relaxed_in": "r²SCAN+U+rVV10 (U = 2.7 eV on Mo)", "starting_structure": "a calculated one from the Alexandria database"}, "values": {"electron_mass_mₑ": 7.4, "electron_masses_by_direction_mₑ": {"along b": 2.5, "at 11° from the normal to the bc plane": "over 50", "at 11° from c": "over 50"}, "electron_density_of_states_mass_mₑ": 12, "effective_density_of_conduction_states_at_300_K_per_cm3": 1e+21, "distance_to_the_next_conduction_band_of_its_spin_eV": 2.68, "hole_mass_mₑ": 9.4, "hole_masses_by_direction_mₑ": {"along b": 4.1, "at 3° from the normal to the bc plane": 15, "at 3° from c": "over 50"}, "hole_density_of_states_mass_mₑ": 9.1, "effective_density_of_valence_states_at_300_K_per_cm3": 6.8e+20, "distance_to_the_next_valence_band_of_its_spin_eV": 0.0}, "ground_state": {"method": "r²SCAN+U+rVV10", "program": "dft", "energy_above_hull_meV_per_atom": 91, "magnetic_order": "antiferromagnetic"}, "notes_on_the_results": {"notes": ["Electrons: 2.48 mₑ along b, 310 at 11° from the normal to the bc plane and 1000 at 11° from c, with a harmonic mean of 7.36. Their density-of-states mass, with all bands and valleys, is 11.9 mₑ. At the edge's own wavevector, the next band of its spin lies 2.84 eV higher. Among the states within 0.1 eV of the edge, that vertical distance falls to about 2.68 eV.", "Holes: 4.14 mₑ along b, 14.9 at 3° from the normal to the bc plane and 87 at 3° from c, with a harmonic mean of 9.37. Their density-of-states mass, with all bands and valleys, is 9.06 mₑ. At the edge's own wavevector, the next band of its spin lies 0.13 eV lower. Among the states within 0.1 eV of the edge, that vertical distance falls to zero.", "HSE06 puts a band edge in another valley, so the masses may differ from these.", "The gap of these bands, 0.46 eV, is well under HSE06's, 0.82, so their edges may be other states than the real ones, or have other shapes.", "The magnetic cell is twice as large as the crystal's primitive cell. That folds the bands, so the next band can be the same one, brought from another wavevector.", "The remaining notes are on the crystal's structure and ground state.", "The crystal's relaxation began in space group P312 with 9 atoms in the primitive cell, and didn't keep that symmetry.", "Against the structure on which the magnetic orders were first compared, the lowest one's relaxation strains the crystal by up to 4.0% and shifts atoms by up to 0.23 Å.", "The gap in r²SCAN+U+rVV10 may be too narrow, but a U on Mo or W can also open a gap in a crystal that is really a metal."], "on_the_method": {"known_error": "We have no test on magnets or on bands as narrow as its electrons' and holes', whose masses depend strongly on the functional and the U, and whose real carriers often hop as small polarons."}}, "run_times": {"this_property": ["r²SCAN+U+rVV10 single point with band energies, 5 runs (18 atoms, 192 k-points, spin-polarised): from 36 s (bands at 33 k-points) to 8.1 min (bands at 320 k-points) on 16 vCPUs, summing to 20 min.", "BoltzTraP2, band interpolation and Boltzmann transport (18 atoms, 14 bands, 191 irreducible k-points): 4 s on 4 vCPUs (AMD EPYC).", "Together these used 5.4 vCPU-hours."]}}